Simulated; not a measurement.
{"formula": "SiO2", "space_group": "P3_221", "property": "point defect", "of": {"defect": "interstitial Cu"}, "method": {"name": "HSE06 supercell at one k-point, with the atoms relaxed from where r²SCAN left them after a search in PBEsol, and corrected for its size, with r²SCAN's changes of energy in a larger supercell of 162 atoms", "program": "VASP 6.6.1, with our DFT code for the band gap and the permittivities, and pydefect 0.10.1 for the correction", "known_error": "This sort of defect wasn't checked systematically, but donors' levels deeper than 0.1 eV were 0.3 eV from measured ones on average, and anion vacancies' 0.5 eV; those tests had no larger supercell and no relaxation in the hybrid."}, "notes": ["Charges from +3 to −1 were calculated, in a supercell of 72 atoms whose images lie 9.8 Å apart. There, at one mean-value k-point, away from Γ, VASP relaxed 17 defect structures with PBEsol, and then, with r²SCAN, the best at each charge that the defect held. A relaxation stops, often at its first step in the second functional, once it is predicted to gain under 4 meV more in the first or 8 meV in the second, and that gain is counted. One that runs out of steps may have up to 50 meV left. The size correction (after Kumagai and Oba) uses a static permittivity of 4.4 to 4.6 by axis.", "Where Cu has a partly filled d or f shell, its levels are less sure, since its starting structures and spins are r²SCAN's, and a hybrid too can misplace such a shell.", "Each charge's spin was chosen in PBEsol, at a k-point that splits degenerate levels, so a higher one may be the true one. Only the nearest neighbours are listed, so longer bonds may be left out.", "The remaining notes are on the crystal's structure and ground state.", "The gap in r²SCAN is typically 20 to 30% too narrow, by our tests."], "caution": "Some of these results are doubtful; see the notes after them.", "structure": {"cell": {"a": 4.923, "c": 5.418}, "sites": [["Si", "3a", 0.4693, 0, "2/3"], ["O", "6c", 0.1448, 0.7315, 0.5483]], "relaxed_in": "r²SCAN", "starting_structure": "a measured one from the Crystallography Open Database"}, "values": {"host_band_gap_eV": 7.81, "stable_charges": [2, 1, -1], "transition_levels": [{"charges": "+2/+1", "above_valence_band_eV": 1.36, "below_conduction_band_eV": 6.45}, {"charges": "+1/-1", "above_valence_band_eV": 6.16, "below_conduction_band_eV": 1.65}]}, "ground_state": {"method": "r²SCAN", "program": "our DFT code", "energy_above_hull_meV_per_atom": 0, "magnetic_order": "none"}, "notes_on_the_results": {"notes": ["VASP then relaxed the perfect cell and four of the defect's structures in HSE06, on the same lattice. The perfect cell's atoms moved by up to 0.02 Å, which gained 0.05 eV, and the defect's structures were given the same moves beforehand. The valence-band top is the perfect cell's highest level, moved by r²SCAN's step from its k-point to the true top. The gap of 7.81 eV is HSE06's by our DFT code on r²SCAN's structure, plus the 0.03 eV by which relaxing widened it at the cell's k-point.", "With r²SCAN, VASP also relaxed the states that are stable or nearly so in a larger supercell, of 162 atoms whose images lie 13.8 Å apart, and corrected them likewise. That changed their energies by +0.02 eV at +2, 0.00 eV at +1, +0.01 eV at 0 and +0.18 eV at −1. HSE06 wasn't run in that cell, and its energies at those charges are given the same changes.", "As the Fermi level rises through the gap, the defect's charge goes from +2 to +1, then −1. (+2/+1) lies 1.36 eV above the valence-band top and 6.45 eV below the conduction-band bottom. (+1/−1) lies 6.16 eV above the valence-band top and 1.65 eV below the conduction-band bottom. It takes more than one electron at once (negative U), and there the charge 0 lies 0.30 eV higher.", "Counting from the valence-band top, the study from r²SCAN's energies, in HSE06's gap of 7.78 eV on r²SCAN's structure, has (+2/+1) at 1.34 eV; (+1/−1) at 6.06 eV.", "At a charge of +1, it has 2 O at 1.94 Å. At a charge of +2, with one unpaired electron and 79% of the atoms' spin on one Cu, it has 4 O at 1.89 to 2.26 Å. At a charge of −1, it has 2 O at 2.12 to 2.38 Å and 1 Si at 2.21 Å, and 2 O atoms have moved 0.9 Å away from it.", "The defect's own relaxation in HSE06 gained 0.01 eV at +2, 0.03 eV at +1, 0.01 eV at 0 and 0.02 eV at −1.", "The following capture's numbers are only for information, and aren't settled, since one of its two states isn't counted as stable. At a charge of −1 the defect can capture a hole from the valence-band top, which frees 5.85 eV. The atoms then move, by 3.5 amu^½ Å in mass-weighted distance, and give 1.55 eV to phonons, so the emission peaks at 4.30 eV. Of that relaxation, 0.37 eV is the correction for the cell's size, mostly for the ions' polarisation beyond it. The motion and its forces are only those within the cell. By the forces that set off that motion, the phonons' mean energy is 72 meV, and so the Huang–Rhys factor is 22. That makes the band 0.79 eV wide at half its height in the cold, and 0.84 eV at 300 K. The two states' parabolas cross 3.0 eV up, which is the classical barrier to capture without light. Any error in HSE06's gap passes into these energies. This capture is at the level (0/−1), 5.85 eV above the valence-band top and 1.96 eV below the conduction-band bottom. That isn't among the levels above, since the state at a charge of 0 misses being stable by 0.30 eV where it comes nearest. In that state, with one unpaired electron and 77% of the atoms' spin on one Cu and two O, it has 4 O at 2.13 to 2.53 Å and 1 Si at 2.34 Å.", "HSE06 often makes so wide a gap too narrow, by a few tenths of an eV or, in the widest, by over 2 eV, so levels may lie further from one edge or both than is given, and one just inside the true gap may be missed."]}, "run_times": {"this_property": ["Our DFT code, r²SCAN single point (9 atoms, 5×5×5 k-mesh): 3 s on 4 vCPUs (AMD EPYC).", "Our DFT code, HSE06 single point with band energies (9 atoms, 4×4×4 k-mesh, bands at 3 k-points): 11 s on 16 vCPUs (AMD EPYC).", "Our DFT code, r²SCAN single point with band energies (9 atoms, 180 k-points, bands at 4 k-points): 4 s on 4 vCPUs (AMD EPYC).", "Our DFT code, r²SCAN DFPT Γ-point phonons, permittivity and Born charges with their ground state (9 atoms, 5×5×5 k-mesh, 5×5×5 k-mesh for the density and further k-points of its own for the field's response): 11 s on 16 vCPUs (AMD EPYC).", "pydefect, finite-size charge corrections, 26 runs: 1 to 3 s each on 4 vCPUs, summing to 56 s.", "Its runs, timed or not, include those on the perfect crystal, and the semilocal search for the defect's structures."]}}